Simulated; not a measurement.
{"property": "core-level binding energies and their shifts (XPS)", "surface": "bare MgO(100)", "species": "H2S (hydrogen sulfide), after a reaction on the surface. It is split into SH (bonded to the surface's Mg) and H (bonded to the surface's O). Within the adsorbate 1 S–H bond opened.", "structure_from": "r²SCAN+rVV10 in our DFT code relaxed it, after a search with a learned potential. That search was for the whole adsorbate and met this product on the way, so other products may lie lower, and the barrier to it wasn't calculated. In that functional it lies at -0.65 eV from the clean slab and the free adsorbate.", "series": ["Core levels of the products of the adsorption of the hydrides of Si, P, S and Cl on bare MgO(100), changing the element", "Core levels of the products of the adsorption of H2S on bare oxides, changing the oxide"], "slab": "The slab was cut from the bulk crystal, with 3 planes, of which the lowest is held. Its back is bare and relaxed. Here its cell has 48 Mg, 48 O, S and 2 H in all, on 1.41 nm², which makes 0.71 of the added species per nm².", "definition": "A binding energy is the energy that takes one electron out of that atom's core shell, with the other electrons relaxed and the nuclei held, as in the main line of an X-ray photoelectron spectrum (XPS). It counts from the clean face's vacuum level, with the substrate's own lines held where they are on the clean face, as spectra are aligned in practice. A measured spectrum counts from the sample's Fermi level, and so lies several eV lower, so it's the distances between the lines here, the substrate's included, that compare with one. A shift is this line less the other, so that a positive one is a higher binding energy. Its initial-state part is the change in the depth of the shell's Kohn–Sham level without a hole, and its final-state part is the rest, which is negative where the hole is better screened. Satellites, multiplets and vibrations are left out.", "method": "Plane-wave PAW DFT in VASP 6.6.1, in r²SCAN, HSE06 and PBEsol, all on that one structure, with a cutoff of 450 eV, real-space projectors, Gaussian smearing of 0.05 eV, the Γ point, and the Coulomb kernel cut off across the vacuum. The PAW files are Mg_GW, O, S_GW and H. Each energy is the difference of two self-consistent total energies, with and without the hole (ΔSCF). The hole is spherical and has no spin, and the rest of the core is frozen. The runs have no spin. The electron leaves the slab. Our own classical correction turns the thin slab, with a hole in every cell, into a thick solid with one hole. It treats the hole as a charge in a layered dielectric (after Komsa and Pasquarello, Phys. Rev. Lett. 110, 095505, 2013), whose permittivity is the slab's own answer to a field in r²SCAN. With a hole the bands' fillings are held, with few or no empty bands, so VASP's warnings of too few bands and of their order are expected. The energy is minimised until a step gains under 3 meV, or for at most 16 steps (twice, if those still gain over 30), in PBEsol from the ground state's orbitals, and then in each other functional from the last one's. That aims at the state which grows out of the ground state, though where the hole pulls an empty level down, electrons can drift into it. Charges are Bader's, from critic2, and count the hole's own. They're only a rough guide to a shift, since a hole makes its atom's basin swell, and the border between two atoms of one element moves easily. So a species' gain of Bader electrons overstates what the hole draws from the slab, most of all where its atom is bonded to the surface. A bond here is a distance within about 0.4 Å of the sum of two covalent radii.", "scale": "The calculation gives only differences, so each functional is made to match one measured line of each element, which no shift depends on: S 2p3/2 at 170.2 eV in H2S gas (as given by Jolly, 1980); Mg 2p3/2 at 49.5 eV from the Fermi level in magnesium (as given by the X-Ray Data Booklet), with HSE06 made to match r²SCAN on MgCp2 gas instead; O 1s at 539.9 eV in H2O gas (as given by Ozaki et al., 2016). ", "known_errors": "Our lab check was on OH, water and small molecules on oxides, half of them on TiO₂. r²SCAN missed 14 measured shifts between two lines of one element in one sample by 0.30 eV on average, or 11% of their mean size (HSE06 by 0.31 eV and PBEsol by 0.29 eV), and by 1.1 at most, and had the right sign in 14 of the 14 of 0.2 eV or more. It missed 4 distances between lines of unlike elements by 0.34 eV on average, or 0.16% (HSE06 by 0.26 eV and PBEsol by 0.53 eV), and by 0.5 at most. That met our own marks. It had no case like this one, with such a species on this sort of substrate, so these values' errors may be larger. The scale of Mg is set in a metallic crystal, and carries over to other materials less well. On such scales r²SCAN's binding energies of gases were off from measurements by -0.1 to +0.1 eV for Sn, -1.2 to -0.3 eV for Ti, -1.1 to -0.3 eV for Cr, +0.3 to +0.4 eV for Fe and +0.2 to +0.9 eV for Co (at most 0.3%), and no other element was tested. A distance between such a line and another element's has that error too, and shifts between like compounds should be surer. On the molecules by which we chose the PAW files, r²SCAN's shifts differed on average from those of all-electron PySCF, whose whole core relaxes, by 0.29 eV for S (6%; 6 molecules; 0.05 eV in the final-state part alone), 0.29 eV for Mg (12%; 4 molecules; 0.07 eV in the final-state part alone) and 0.03 eV for O (2%; 8 molecules; 0.05 eV in the final-state part alone). In tests on a few insulators and semiconductors, a line moved by 0.03 eV on average and 0.16 at most with the holes twice as far apart, at the same coverage (21 holes, in PBEsol); by 0.03 eV on average and 0.10 at most with a thicker slab (9 holes, in PBEsol); by 0.01 eV on average and 0.08 at most with a finer k-mesh (15 holes, in PBEsol); by 0.03 eV on average and 0.13 at most with a cutoff of 600 eV and exact projectors (9 holes, in r²SCAN). Between our thin slabs of one compound, the distance of the substrate's own lines from each other varies by up to about 0.4 eV (0.7 in SrTiO₃). No shift of a surface species from a free molecule was checked against measurements, and such a one also has the error of the face's vacuum level. The lines are for this coverage, and include the field of the species in the other cells. In three PBEsol tests outside metals, a quarter of the coverage moved a line by 0.14 to 0.37 eV, or 14 to 27% of the species' change to the vacuum level. A line also depends on its structure: bonds 0.02 Å shorter moved one molecule's Hf 4f by 0.22 eV.", "substrate": {"about": "Its own lines are of a hole on one atom near the clean slab's middle, which is only 2 Å under its outermost atoms, moved by their initial-state shifts to the mean of that element's atoms there.", "binding_energy_eV": {"Mg 2p3/2": {"r²SCAN": 53.14, "HSE06": 53.14, "PBEsol": 53.01}, "O 1s": {"r²SCAN": 533.87, "HSE06": 533.69, "PBEsol": 534.04}}, "electronic_permittivity_in_the_slab's_middle_in_r²SCAN": 3.1, "change_of_the_vacuum_level_from_the_clean_face's_in_r²SCAN_eV": 0.78}, "lines": [{"line": "S 2p3/2", "atom": "S1", "which_is": "S in SH, bonded to H, and to Mg of the surface", "atoms_like_it_with_itself": 1, "bond_lengths_ang": {"H": [1.34], "surface Mg": [2.57]}, "hydrogen_bonds": ["accepted from O, 1.97 Å from the H"], "height_over_the_clean_face's_outermost_heavy_atom_ang": 2.5, "binding_energy_eV": {"r²SCAN": 165.6, "HSE06": 165.53, "PBEsol": 165.72}, "shifts": [{"from": "free H2S's S bonded to 2 H", "eV": {"r²SCAN": -4.6, "HSE06": -4.67, "PBEsol": -4.48}, "initial-state_part_in_r²SCAN_eV": -2.62, "final-state_part_in_r²SCAN_eV": -1.98}], "in_r²SCAN": {"bader_charge_without_and_with_the_hole_e": [-0.64, -0.33], "species'_gain_of_bader_electrons_with_the_hole": 0.21, "correction_for_the_hole's_images_already_included_eV": 2.2}}, {"line": "Mg 2p3/2", "atom": "Mg2", "which_is": "surface Mg bonded to 5 O, and to S of the species", "atoms_like_it_with_itself": 1, "bond_lengths_ang": {"O": [2.01, 2.12, 2.13, 2.24, 2.35], "species S": [2.57]}, "height_over_the_clean_face's_outermost_heavy_atom_ang": 0.1, "binding_energy_eV": {"r²SCAN": 53.69, "HSE06": 53.73, "PBEsol": 53.54}, "shifts": [{"from": "the substrate's own line", "eV": {"r²SCAN": 0.55, "HSE06": 0.58, "PBEsol": 0.54}, "initial-state_part_in_r²SCAN_eV": 0.43, "final-state_part_in_r²SCAN_eV": 0.12}], "in_r²SCAN": {"bader_charge_without_and_with_the_hole_e": [1.67, 2.22], "correction_for_the_hole's_images_already_included_eV": 1.96}}, {"line": "O 1s", "atom": "O3", "which_is": "surface O bonded to H and 5 Mg", "atoms_like_it_with_itself": 1, "bond_lengths_ang": {"H": [1.03], "Mg": [2.09, 2.16, 2.21, 2.22, 2.35]}, "hydrogen_bonds": ["donated to S, 1.97 Å from the H"], "height_over_the_clean_face's_outermost_heavy_atom_ang": 0.1, "binding_energy_eV": {"r²SCAN": 535.64, "HSE06": 535.49, "PBEsol": 535.69}, "shifts": [{"from": "the substrate's own line", "eV": {"r²SCAN": 1.77, "HSE06": 1.8, "PBEsol": 1.65}, "initial-state_part_in_r²SCAN_eV": 1.58, "final-state_part_in_r²SCAN_eV": 0.19}], "in_r²SCAN": {"bader_charge_without_and_with_the_hole_e": [-1.58, -0.94], "correction_for_the_hole's_images_already_included_eV": 1.97}}], "agreement_of_the_functionals": {"shifts_whose_sign_they_agree_on": 3, "shifts_whose_sign_they_disagree_on": 0, "their_mean_span": "0.13 eV, or 6% of the shifts' mean size"}, "clean_face's_top_atoms'_binding_energies_in_r²SCAN_eV": ["O bonded to 5 Mg, 0.0 Å deep: 533.71", "Mg bonded to 5 O, 0.0 Å deep: 53.87"], "structure": {"about": "In Å, with z along the outward normal. The atoms with lines are numbered, and the rest of the species and the slab's nearest atoms follow.", "cell_ang": [[11.866, 0.0, 0.0], [0.0, 11.866, 0.0], [0.0, 0.0, 18.0]], "atoms": ["S1 0.00 0.00 0.00", "Mg2 0.88 0.26 -2.40", "O3 -0.76 -1.41 -2.48", "H 0.65 -1.03 0.56", "H -0.61 -1.11 -1.51", "O 2.30 1.68 -2.56", "Mg -2.26 -2.87 -2.58", "O 2.26 -1.33 -2.56", "O -0.72 1.66 -2.58", "Mg 0.84 -2.86 -2.59", "Mg -0.70 -1.30 -4.69", "Mg -2.25 0.23 -2.56", "O 0.77 0.15 -4.63", "Mg 0.78 3.14 -2.57", "O -0.71 -4.29 -2.54", "Mg 3.76 0.17 -2.58", "O -3.67 -1.32 -2.54", "O -2.18 -2.79 -4.65", "Mg 2.26 1.65 -4.66", "O 0.76 -2.80 -4.65", "O -2.18 0.15 -4.64", "Mg 2.25 -1.31 -4.65", "Mg -0.69 1.64 -4.65"]}, "run_times": ["the ground state of a slab in VASP, in PBEsol and then r²SCAN and then HSE06, with its answer to a field (99 atoms): 512 s on 16 vCPUs (AMD EPYC).", "a core hole of a slab in VASP, in PBEsol and then r²SCAN and then HSE06, 3 runs (99 atoms): 316 to 377 s each on 16 vCPUs (AMD EPYC)."]}